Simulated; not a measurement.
{"material": "amorphous Sb₂₃Si₆Te₆₀S₁₁", "family": "selector and phase-change alloys", "design": {"base": "Te", "second": "Sb", "second_percent": 23, "third": "Si", "third_percent": 6, "fourth": "S", "fourth_percent": 11}, "nominal_atomic_percent": {"S": 11.0, "Sb": 23.0, "Si": 6.0, "Te": 60.0}, "method": "One cell of this glass, which learned potentials quenched from the melt and DFT then relaxed. One cell's values scatter about the glass's. The melts were cooled under a load, which was chosen to bring six trial glasses near their measured densities. So fast a quench leaves more disorder than a real glass has, and the composition may really crystallise or unmix. The cells were relaxed in r²SCAN+rVV10 at one k-point, without spin, first by VASP and then more tightly by our DFT code, which moved this cell's atoms by up to 1.21 Å. The density, the neighbours, the spectrum and HSE06's levels are our DFT code's, of the cells as it left them. The moduli, the formation energy and any dielectric constant are VASP's, of the cells as VASP had left them. A cell counts as relaxed if no force is over 0.15 eV/Å. A learned potential proposes how the ions follow a strain or a field, and directions in which it slides are pinned. That can leave one cell's modulus a fifth too high. The moduli are Voigt's averages, an upper bound. Neighbours are counted within 0.4 Å of the sum of their covalent radii but not across four-membered rings, and their means are over the atoms. The mean bond length averages each kind of bond's median. The formation energy is from the elements' crystals and molecules, whose runs had their own cutoff and k-meshes, with no correction. The electrons' responses are plain r²SCAN's. The spectrum is our DFT code's, of independent electrons on a 2×2×2 mesh, with the empty bands raised by HSE06's shift. Tauc's line is fitted where α is 100,000 to 400,000 per cm. The index is at 1550 nm, from that spectrum alone. The index leaves out the defects' absorption, below the Tauc gap or under 0.25 eV in r²SCAN. From that cut up to the foot of the range of Tauc's fit, or to 0.2 eV above the cut if that is higher, ε₂ is capped by a curve of Tauc's form, (1 − cut/E)², which is scaled to meet the spectrum there, so that ε₂ falls to zero with no step. That shape is a choice. The cut, and the share of ε₂ that the cap keeps, are the whole glass's. A nearly gapless cell's index can be a fifth from the others'. The gap between a cell's HSE06 levels is left out where its gap at Γ in r²SCAN+rVV10 is under 0.25 eV, as such a cell may have a lower state with spin.", "check_against_measurements": {"summary": "Against measurements on chalcogenide films and glasses, this method's mean error, and its root-mean-square error in a change, were: density 3% low and 4% (32 cases, and 1 with no value); Young's modulus 14% low and 20% (32 cases); index 7% high and 11% (18 cases); dielectric constant κ 4% high and 24% (8 cases, and 2 with no value); Tauc gap 22% low and 29% (27 cases). Over amorphous materials of all sorts, they were 1% high and 2% for 50 bond lengths, and 1% high and 13% for 53 coordination numbers. Between like materials the Tauc gap did no better than predicting no change. There were too few cases to judge dielectric constant κ. No formation energy or thermal conductivity was compared. The check didn't have the cap on the spectrum, or our DFT code's relaxation, spectra and levels, so the errors with those are untested.", "properties": {"density": {"bar": "met", "least_change_taken_as_resolved": "10%"}, "Young's modulus": {"bar": "missed, with an error in a change of 20%, against a bar of 13% and 44% for predicting no change", "least_change_taken_as_resolved": "22%"}, "refractive index": {"bar": "missed, with an error in a change of 11%, against a bar of 3.5% and 22% for predicting no change", "least_change_taken_as_resolved": "13%"}, "mean bond length": {"bar": "missed, with an error in a change of 2.7% among films, against a bar of 2% and 22% for predicting no change", "least_change_taken_as_resolved": "4%"}, "mean coordination number": {"bar": "missed, with an error in a change of 13% (15% among films), against a bar of 10% and 69% for predicting no change", "least_change_taken_as_resolved": "17%"}}, "failed": {"Tauc gap, between like materials": "an error in a change of 29%, against a bar of 9% and 24% for predicting no change"}}, "atoms_in_the_cell": {"S": 11, "Sb": 24, "Si": 6, "Te": 61}, "density_g_per_cm3": 5.262, "youngs_modulus_gpa": null, "mean_coordination": 2.49, "mean_bond_length_angstrom": 2.735, "formation_energy_ev_per_atom": -0.065, "refractive_index": 3.954, "tauc_gap_ev": 1.02, "bulk_modulus_gpa": null, "shear_modulus_gpa": null, "hse06_gap_between_levels_at_gamma_ev": null, "failures": ["It gave no response to a field. As VASP had left it, its gap in r²SCAN is under 0.25 eV, which is too narrow for a finite field."], "structure_from_the_learned_potential": {"cubic_cell_side_angstrom": 14.966, "positions_angstrom": {"S": [[3.591, 0.918, 12.629], [12.523, 3.584, 11.3], [12.007, 3.3, 8.036], [3.449, 12.394, 12.772], [11.983, 6.514, 9.593], [12.577, 0.49, 9.497], [0.594, 14.189, 13.742], [0.751, 0.865, 10.708], [6.465, 14.446, 12.232], [14.395, 12.727, 10.84], [12.755, 0.479, 12.711]], "Sb": [[0.119, 13.044, 3.852], [6.833, 13.461, 14.541], [9.99, 9.991, 4.819], [1.256, 6.851, 10.276], [6.527, 1.701, 6.783], [2.812, 10.121, 2.342], [5.858, 8.965, 14.257], [8.028, 12.446, 7.291], [3.774, 3.17, 9.844], [3.034, 5.236, 6.744], [9.151, 8.334, 11.546], [2.635, 13.44, 0.105], [5.305, 7.096, 10.426], [10.27, 10.456, 14.909], [9.608, 6.508, 7.657], [3.397, 2.498, 0.536], [6.329, 10.438, 3.263], [11.566, 4.906, 6.188], [10.555, 0.696, 6.884], [8.287, 14.729, 3.516], [13.597, 8.507, 13.68], [7.715, 2.45, 0.074], [4.881, 5.99, 1.981], [14.188, 0.778, 1.078]], "Si": [[11.779, 1.598, 11.158], [11.442, 4.51, 9.686], [4.414, 14.017, 11.891], [1.457, 0.873, 12.732], [13.898, 14.767, 11.026], [12.675, 11.596, 11.504]], "Te": [[0.416, 5.469, 5.224], [10.943, 3.863, 2.468], [0.814, 11.584, 7.509], [3.17, 7.804, 8.299], [1.54, 7.808, 4.134], [9.705, 3.744, 13.366], [3.243, 5.514, 11.818], [13.721, 6.444, 7.314], [1.329, 3.916, 8.638], [3.689, 0.927, 7.646], [7.71, 6.128, 5.517], [2.489, 4.511, 2.299], [3.221, 12.398, 4.196], [8.911, 4.606, 9.634], [7.373, 9.824, 5.959], [6.244, 11.518, 9.428], [8.455, 0.125, 8.766], [1.645, 0.367, 2.405], [9.302, 1.659, 11.483], [5.377, 4.119, 14.172], [10.189, 0.907, 1.172], [8.408, 10.812, 12.746], [12.592, 11.871, 13.984], [13.167, 7.55, 3.369], [1.019, 3.008, 13.937], [13.981, 2.978, 2.926], [13.663, 1.916, 5.461], [3.449, 7.66, 0.207], [12.099, 12.056, 7.952], [13.263, 9.263, 10.871], [5.442, 2.742, 4.261], [12.56, 10.135, 2.609], [11.225, 9.49, 7.351], [14.328, 6.433, 1.035], [4.293, 7.399, 4.511], [5.842, 0.307, 1.526], [8.272, 4.58, 1.81], [10.546, 12.214, 10.304], [12.31, 4.539, 0.046], [4.803, 11.391, 0.821], [9.106, 2.5, 5.315], [14.405, 5.983, 12.865], [4.367, 9.539, 11.585], [7.591, 8.878, 9.198], [10.306, 13.407, 5.138], [10.92, 7.78, 14.347], [6.282, 13.898, 5.592], [14.115, 10.776, 5.313], [9.948, 7.123, 4.184], [7.205, 6.688, 12.848], [7.539, 8.401, 1.7], [5.637, 4.492, 8.118], [8.399, 12.111, 2.304], [0.806, 11.364, 0.852], [2.923, 2.494, 5.336], [1.521, 9.426, 11.569], [12.652, 13.865, 2.59], [4.074, 13.511, 9.454], [9.569, 14.001, 14.196], [3.249, 10.836, 6.463], [0.131, 14.57, 6.282]]}}, "structure_relaxed_by_dft": {"cubic_cell_side_angstrom": 15.245, "positions_angstrom": {"S": [[3.666, 0.821, 13.017], [12.91, 3.674, 11.106], [11.07, 3.786, 7.971], [3.497, 12.556, 13.203], [12.431, 6.652, 9.641], [13.035, 0.554, 9.459], [0.576, 14.524, 14.019], [0.969, 0.775, 10.873], [6.509, 14.525, 12.519], [14.729, 13.001, 10.957], [13.185, 0.626, 12.704]], "Sb": [[0.003, 13.422, 3.833], [6.918, 13.605, 14.874], [9.927, 9.877, 4.948], [1.517, 6.959, 10.434], [6.855, 1.851, 6.617], [2.618, 10.299, 2.372], [5.895, 9.028, 14.706], [8.033, 12.839, 7.334], [3.924, 2.789, 9.806], [3.364, 5.265, 6.934], [9.333, 8.322, 12.101], [2.546, 13.703, 0.117], [5.438, 7.087, 10.746], [10.547, 10.868, 15.133], [9.406, 7.087, 8.443], [3.214, 2.579, 0.585], [6.237, 10.629, 3.388], [12.447, 4.674, 6.118], [10.804, 0.572, 6.828], [8.569, 14.783, 3.505], [13.929, 8.819, 13.974], [7.419, 2.398, 15.217], [4.788, 6.169, 2.137], [14.24, 1.006, 1.155]], "Si": [[12.189, 1.663, 11.105], [11.593, 4.767, 9.82], [4.444, 14.18, 12.281], [1.528, 0.845, 12.957], [14.282, 15.076, 11.048], [13.024, 11.868, 11.671]], "Te": [[0.764, 5.564, 5.44], [11.038, 3.99, 2.193], [0.892, 11.988, 7.439], [3.475, 7.83, 8.493], [1.501, 8.098, 4.524], [10.287, 3.167, 13.781], [3.382, 5.511, 12.005], [14.208, 6.228, 7.711], [1.601, 3.9, 8.687], [4.021, 0.901, 7.497], [7.686, 6.229, 6.344], [2.467, 4.49, 2.49], [3.096, 12.704, 4.01], [9.208, 5.177, 10.621], [7.389, 10.092, 6.163], [5.916, 12.027, 9.287], [8.708, 0.231, 8.699], [1.421, 0.456, 2.449], [9.71, 1.553, 11.563], [5.258, 4.177, 14.609], [10.493, 1.145, 0.65], [8.526, 10.873, 13.141], [12.85, 12.278, 14.135], [13.173, 7.498, 3.475], [1.058, 3.069, 14.03], [14.012, 3.31, 2.903], [13.964, 2.297, 5.489], [3.432, 7.738, 0.232], [12.216, 12.135, 8.062], [13.647, 9.489, 11.159], [5.789, 3.039, 4.177], [12.749, 10.144, 2.79], [11.523, 9.538, 7.286], [14.63, 6.752, 1.176], [4.231, 7.681, 4.571], [5.989, 0.325, 1.465], [8.212, 4.373, 1.822], [10.881, 12.429, 10.46], [12.815, 4.944, 15.202], [4.707, 11.479, 0.922], [9.408, 2.244, 5.028], [14.867, 6.278, 13.234], [4.609, 9.613, 11.846], [7.862, 9.093, 9.711], [10.403, 13.435, 5.256], [11.237, 8.147, 14.791], [6.444, 14.251, 5.368], [14.224, 10.945, 5.045], [9.837, 6.961, 4.752], [7.285, 6.739, 13.342], [7.358, 8.401, 1.993], [5.946, 4.243, 8.523], [8.389, 12.105, 2.32], [0.669, 11.676, 0.877], [3.257, 2.492, 5.279], [1.767, 9.55, 11.688], [12.742, 14.413, 2.682], [3.887, 13.795, 9.83], [9.669, 14.192, 14.407], [3.542, 11.834, 6.576], [0.264, 14.502, 6.52]]}}, "structure_as_vasp_had_left_it": {"cubic_cell_side_angstrom": 15.201, "positions_angstrom": {"S": [[3.615, 0.835, 12.818], [12.697, 3.585, 11.506], [12.133, 3.342, 8.207], [3.362, 12.547, 12.986], [12.257, 6.544, 9.837], [12.758, 0.458, 9.69], [0.568, 14.479, 14.013], [0.74, 0.817, 10.896], [6.467, 14.487, 12.5], [14.612, 12.922, 11.029], [12.995, 0.475, 12.904]], "Sb": [[15.14, 13.544, 3.871], [6.913, 13.554, 14.852], [10.118, 10.065, 4.713], [1.452, 7.005, 10.375], [6.723, 1.759, 6.785], [2.721, 10.369, 2.403], [5.934, 9.005, 14.554], [8.231, 12.773, 7.476], [3.85, 3.134, 9.891], [3.1, 5.389, 6.866], [9.324, 8.344, 11.824], [2.639, 13.583, 0.003], [5.489, 7.26, 10.548], [10.464, 10.672, 15.127], [9.795, 6.71, 8.006], [3.305, 2.541, 0.579], [6.326, 10.572, 3.365], [11.849, 5.073, 6.433], [10.832, 0.679, 6.916], [8.476, 14.844, 3.649], [13.839, 8.681, 13.982], [7.428, 2.357, 0.12], [4.916, 6.134, 2.038], [14.317, 1.04, 1.038]], "Si": [[11.993, 1.578, 11.358], [11.644, 4.537, 9.892], [4.418, 14.14, 12.113], [1.48, 0.828, 12.909], [14.095, 14.969, 11.207], [12.955, 11.721, 11.715]], "Te": [[0.449, 5.709, 5.424], [11.1, 3.884, 2.301], [0.574, 12.041, 7.4], [3.297, 7.968, 8.395], [1.556, 8.069, 4.315], [10.071, 3.222, 13.899], [3.433, 5.567, 11.867], [13.979, 6.49, 7.708], [1.42, 3.964, 8.713], [3.851, 0.961, 7.621], [7.958, 6.192, 5.855], [2.578, 4.501, 2.461], [3.109, 12.712, 4.133], [9.112, 4.73, 9.94], [7.614, 10.051, 6.005], [6.164, 11.775, 9.325], [8.73, 0.19, 8.832], [1.493, 0.364, 2.448], [9.492, 1.551, 11.733], [5.3, 4.115, 14.475], [10.486, 1.098, 0.778], [8.549, 10.831, 12.983], [12.792, 12.093, 14.187], [13.334, 7.71, 3.407], [1.087, 3.05, 14.046], [14.087, 3.232, 2.924], [13.787, 2.154, 5.439], [3.495, 7.727, 0.21], [12.163, 12.242, 8.107], [13.659, 9.384, 11.125], [5.628, 2.906, 4.335], [12.86, 10.287, 2.53], [11.714, 9.659, 7.097], [14.622, 6.651, 1.089], [4.277, 7.535, 4.549], [5.898, 0.232, 1.545], [8.22, 4.302, 2.002], [10.769, 12.148, 10.502], [12.726, 4.853, 15.156], [4.796, 11.458, 0.843], [9.296, 2.346, 5.247], [14.769, 6.149, 13.163], [4.552, 9.661, 11.795], [7.931, 9.069, 9.426], [10.489, 13.555, 5.245], [11.12, 7.966, 14.679], [6.476, 14.135, 5.614], [14.182, 11.043, 5.127], [10.117, 7.139, 4.344], [7.285, 6.71, 13.051], [7.458, 8.398, 1.915], [5.707, 4.48, 8.233], [8.423, 12.188, 2.348], [0.769, 11.568, 0.785], [3.084, 2.598, 5.437], [1.65, 9.552, 11.698], [12.754, 14.363, 2.504], [4.046, 13.654, 9.648], [9.672, 14.153, 14.395], [3.197, 11.526, 6.584], [15.18, 14.858, 6.395]]}}, "notes_on_the_results": {"why_null": "Values of hse06_gap_between_levels_at_gamma_ev that aren't known to be sound are left out. Values of youngs_modulus_gpa, bulk_modulus_gpa and shear_modulus_gpa that aren't known to be sound are left out."}, "run_times": ["melt and quench on a learned NEP in LAMMPS, and an anneal on PET-MAD-S 1.6, 6 runs (98 to 102 atoms): 1,076 to 1,202 s each on 4 vCPUs (AMD EPYC).", "r²SCAN+rVV10 relaxation in our DFT code, 5 runs (98 to 102 atoms): 111 to 298 s each on 8 vCPUs (AMD EPYC).", "r²SCAN optical spectrum and HSE06 levels in our DFT code, 5 runs (98 to 102 atoms): 119 to 344 s each on 16 vCPUs (AMD EPYC, Intel Xeon)."]}